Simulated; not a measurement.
{"formula": "PmAsO4", "space_group": "I4_1/amd", "property": "refractive index and optical absorption", "method": {"name": "r²SCAN by independent particles, moved to HSE06's gap, without excitons, local fields, phonons or spin–orbit coupling", "program": "our DFT code", "known_error": "We have no test with 4f electrons held in the core, and in our tests on 54 other crystals with direct gaps over 1.2 eV, it missed the refractive index measured below the gap by 3% on average."}, "notes": ["The 4f electrons of Pm are held in the core, so every transition from or to them is missing, and the real crystal can absorb light below these onsets.", "The onsets share the error of HSE06's gap. In our tests on 19 crystals other than halides to which it gave over 6 eV, HSE06 missed the measured gap, mostly an edge of absorption, by 0.65 eV on average, and was usually too narrow.", "The remaining notes are on the crystal's structure and ground state.", "Pm is calculated as trivalent, with its 4f electrons held in the core, so their moment and levels are left out. Its PAW file is pslibrary's, regenerated with an added f projector that was set by agreement with VASP.", "The gap in r²SCAN is usually too narrow, but the 4f levels that are left out, above all Pr's and Tb's, can really lie inside a wide gap, and make the real one narrower still."], "structure": {"origin_choice": 2, "cell": {"a": 7.247, "c": 6.421}, "sites": [["Pm", "4a", 0, 0.75, 0.125], ["As", "4b", 0, 0.25, 0.375], ["O", "16h", 0, 0.0713, 0.2061]], "relaxed_in": "r²SCAN", "starting_structure": "a guess, made by putting other elements into another crystal's structure, and relaxing or resizing it with learned potentials"}, "values": {"refractive_index_at_long_wavelengths": 1.79, "electronic_permittivity": 3.21, "refractive_index_at_589_nm": 1.81, "refractive_index_at_589_nm_by_polarisation": {"across c": 1.78, "along c": 1.87}, "birefringence_at_long_wavelengths": 0.082, "birefringence_at_589_nm": 0.085, "abbe_number": 55, "onset_of_direct_absorption_at_1_per_μm_eV": 6.37, "onset_above_band_gap_eV": 0.29, "onset_of_direct_absorption_at_10_per_μm_eV": 7.16, "direct_absorption_at_589_nm_per_μm": 0, "efficiency_of_an_ideal_solar_cell_0.5_μm_thick_by_direct_absorption_percent": 0.0}, "ground_state": {"method": "r²SCAN", "program": "our DFT code", "energy_above_hull_meV_per_atom": 0, "magnetic_order_without_4f_moments": "none"}, "notes_on_the_results": {"notes": ["Every transition is moved up by 1.23 eV, which makes the least direct gap 6.08 eV, as in HSE06. That is also its band gap.", "The transition across r²SCAN's least direct gap, at Γ, is forbidden or nearly so: its Kane energy 2|p|²/m is under 0.01 eV. The first transition at that point whose mean Kane energy is 1 eV or more lies 0.27 eV higher.", "Some polarisation reaches 1 per μm at 6.35 eV, and at 6.56 eV all of them do, a spread of 0.21 eV. By axis, it is first reached at 6.35 eV across c and 6.56 eV along c.", "Up to 13 eV, the mean ε₂, smoothed by 0.1 eV, has peaks of 5.7 at 9.7 eV and 4.2 at 11.2 eV."]}, "run_times": {"this_property": ["Our DFT code, HSE06 single point with band energies (12 atoms, 3×3×3 k-mesh, bands at 7 k-points): 36 s on 16 vCPUs (Intel Xeon).", "Our DFT code, r²SCAN single point with independent-particle optics (12 atoms, 5×5×5 k-mesh, 97 bands, k·p interpolation between the k-points): 50 s on 4 vCPUs (Intel Xeon).", "Our DFT code, r²SCAN single point with independent-particle optics (12 atoms, 5×5×5 k-mesh, 1 k-point for the optics, 34 empty bands): 11 s on 4 vCPUs (Intel Xeon).", "Together these used 14 vCPU-minutes."]}}